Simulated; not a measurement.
{"property": "binding of a point defect to a dislocation", "host": "Si", "host_structure": "diamond-cubic", "dislocation": "90° Shockley partial", "burgers_vector": "1/6⟨112⟩, 2.22 Å long", "line": "⟨110⟩", "glide_plane": "{111}", "form": "glide set, with the double-period reconstruction", "defect": "interstitial Ni", "series": ["Interstitials at the 90° Shockley partial (double period) in Si, by defect", "Interstitial Ni at the dislocations of Si, by dislocation", "Interstitial Ni at the 90° Shockley partial (double period) in diamond-cubic elements, by host"], "definition": "The defect's energy in the perfect crystal less that at its best place found at the core, each over the same cell without it, so that a positive value means attraction. The defect is defined by the atoms added and removed, and may take any shape. The main value has the Fermi level at the middle of each method's own gap, and on each side the charge that HSE06 makes stable there, among those found. The cores' own bands keep their filling.", "cell": "A periodic cell of 576 atoms, 15.4 Å long along the line, has two straight dislocations of opposite sign, joined by a ribbon of intrinsic stacking fault. Each lies 19 Å from the nearest other, and the cell was strained to cancel its mean stress, except along the line. One dislocation takes the defect.", "method": "Plane-wave PAW DFT in our DFT code, at 0 K, with no vibrations or spin–orbit coupling. Every run has a cutoff of 330 eV (the middle of its fade, and below the program's default for many elements) and Gaussian smearing of 0.01 eV. r²SCAN relaxed the structures, at its own lattice. The values in HSE06 and a dielectric-dependent r²SCAN hybrid (8.5% exact exchange, which is 1/ε∞ in r²SCAN) are single points on those. Each supercell's energy follows our DFT code's search for lower electronic states, magnetic ones included. The reference is a perfect supercell of 576 atoms with the same length along the line. Forces are under 0.02 eV/Å, at the k-point (¼, ¼, ¼). Charged cells have Kumagai and Oba's correction, with r²SCAN's static permittivity (a mean of 11.7), and the two cells are aligned by the potential at the atoms farthest from the cores. A charge counts only where our own test finds its carriers bound to the defect, and not spread through the cell or along a core. A carrier that only a hybrid's own relaxation would trap is missed.", "search": "At the core the learned potential PET-OMat made 96 relaxations, from unlike hollows and other places and from random leaps. At each charge of the main search another learned potential relaxed 76 starts. In 32 more in all, the interstitial had changed places with a near atom. DFT relaxed 7 structures: the lowest of those, and at other charges its own lowest. The perfect crystal was searched likewise, with 4 in DFT.", "known_errors": "This kind of calculation missed its small check against measurements. In Si, r²SCAN binds neutral O 44% and neutral B 90% more strongly than measured, and neutral Au 53% more weakly, though measurements average over sites. A weaker check of sites, mostly against images of nitride alloys, passed with 9 of 10: in eight cases in GaN, AlN and diamond (four from one experiment) r²SCAN puts the solute on the observed side of the core, as its size alone would, and in GaN it picks the dislocation that gathers more Al, but not the one that gathers more Mg. Binding energies in other hosts, and the charge levels, are unchecked. In 15 repeats, a cell with 1.8 times the atoms changed r²SCAN's binding by 0.025 eV (3%) on average, and by up to 0.08 eV (20%) for a charged dopant in GaAs. In 5, a longer line changed it by 0.016 eV (1%) on average. In 29 random cases, two searches from different seeds, one twice as wide and neither with exchanges of atoms, gave main values within 0.05 eV in 25. For a vacancy and an interstitial in SiC they differed by 0.6 and 0.7 eV (19 and 66%). In 6 cases the energy at some charge differed by over 0.1 eV, so the other charges and the levels are less sure. On 67 bindings in 14 semiconductors, r²SCAN in VASP differed by 0.024 eV (2%) on average, and at most by 0.18 eV (43%), for Cu in InP. That leaves out five in which VASP ended in another spin state, and those in which it gave no value. In 58 tests of r²SCAN, PBEsol and RPBE on small cells, these settings gave forces within 0.5% of those at 600 eV with the default cores.", "charge": {"at_the_core": 0, "in_the_perfect_crystal": 0}, "binding_energy_eV": {"r²SCAN": 0.63, "HSE06": 0.58, "dielectric-dependent r²SCAN hybrid": 0.63}, "agreement": "All find attraction. They span 0.05 eV, or 8% of their mean size.", "by_charge": {"+2": {"r²SCAN at the core": "leaves holes in a band", "r²SCAN in the perfect crystal": "leaves holes in a band"}, "0": {"r²SCAN at the core": "6 Si at 2.22–2.39 Å, 0.0 μB", "r²SCAN in the perfect crystal": "6 Si at 2.29–2.36 Å, 0.0 μB", "binding_eV": {"r²SCAN": 0.63, "HSE06": 0.58}}}, "charge_levels": {"about": "Transitions between the charges that count, in eV above the perfect crystal's valence edge, so with no shallow, hydrogen-like ones. HSE06 has only the charges that r²SCAN makes stable in or near its gap, at the core or in the crystal. The core's are given only within the window in which the clean core stays neutral, as judged by the clean array's bands and by opening a bond to trap two carriers.", "r²SCAN": {"crystal's_gap": 0.77, "in_the_perfect_crystal": "none found", "window": [0.07, 0.59], "at_the_core": "none found", "binding_eV_with_the_Fermi_level_at_the_window's_ends": [0.63, 0.63]}, "HSE06": {"crystal's_gap": 1.15, "in_the_perfect_crystal": "none found", "window": [0.09, 0.97], "at_the_core": "none found", "binding_eV_with_the_Fermi_level_at_the_window's_ends": [0.58, 0.58]}}, "by_place": {"about": "r²SCAN's binding at each unlike place that it relaxed, with the charge 0 there and in the perfect crystal.", "columns": ["x from the core's middle (Å)", "y", "the clean site's volume (% over the crystal's)", "nearest atoms", "binding (eV)"], "rows": [[3.2, 1.6, 3.2, "6 Si at 2.22–2.39 Å", 0.63], [-0.2, 1.5, 3.7, "6 Si at 2.25–2.51 Å", 0.57], [1.0, -1.5, -1.2, "7 Si at 2.22–2.50 Å", 0.57], [5.1, 0.3, 0.0, "6 Si at 2.26–2.39 Å", 0.3], [1.5, -0.1, 1.7, "6 Si at 2.31–2.71 Å", 0.15]]}, "structures_in_r²SCAN": {"about": "Of the main states. Atoms are given in Å from the guest, with z along the line, and at the core y normal to {111}. The crystal's nearest neighbours are 2.36 Å apart. An interstitial's clean site is the six nearest atoms of the clean cell. A Löwdin charge depends on its basis, and suits only a comparison of the two places.", "clean_core": {"period_ang": 7.7, "in_7.70_ang_of_line": {"rings_of_3_4_5_or_7_atoms": {"5": 4, "7": 8}, "atoms_without_their_four_usual_neighbours": {}}, "shortest_and_longest_bonds_ang": {"Si–Si": [2.31, 2.46]}, "least_and_greatest_bond_angle_deg": [94, 134]}, "at_the_core": {"ang_from_the_core's_middle": 3.6, "side": "away from the extra half-plane (stretched)", "clean_site's_Voronoi_volume_percent_over_the_crystal's": 3.2, "electron's_potential_energy_at_the_clean_site_over_the_far_atoms'_eV": -0.13, "nearest_atoms": "6 Si at 2.22–2.39 Å", "host_atoms_that_moved_over_0.3_bonds": 0, "Lowdin_charge_e": 0.51, "moment_added_to_the_cell_muB": 0.0, "atoms": ["Ni 0.00 0.00 0.00", "Si -0.42 -2.17 -0.25", "Si -1.03 2.00 0.11", "Si 0.63 -1.16 1.85", "Si 0.36 1.30 -1.86", "Si 0.33 1.25 1.99", "Si 0.85 -1.09 -1.95", "Si -3.34 1.19 0.19", "Si -2.60 -2.11 -1.24", "Si 2.57 2.10 -1.86", "Si 2.54 2.08 1.99", "Si 3.71 1.30 0.07", "Si 2.92 -1.91 1.94", "Si 3.05 -1.89 -1.88", "Si -3.87 -1.13 0.46", "Si 4.03 -1.06 0.06"]}, "in_the_perfect_crystal": {"nearest_atoms": "6 Si at 2.29–2.36 Å", "host_atoms_that_moved_over_0.3_bonds": 0, "Lowdin_charge_e": 0.51, "moment_added_to_the_cell_muB": 0.0, "relaxation_volume_from_the_cell's_pressure_ang3": 4.3, "atoms": ["Ni 0.00 0.00 0.00", "Si -0.86 2.12 0.00", "Si 0.28 -1.11 1.98", "Si 0.28 -1.11 -1.98", "Si 1.42 -1.88 0.00", "Si 0.30 1.30 1.94", "Si 0.30 1.30 -1.94", "Si -3.03 -1.07 0.00", "Si -1.95 -1.88 1.94", "Si -3.07 1.29 0.00", "Si -1.95 -1.88 -1.94", "Si 2.52 2.07 1.93", "Si 2.52 2.07 -1.93", "Si 3.64 -1.08 0.00", "Si 3.62 1.28 0.00"]}}, "run_times": ["r²SCAN relaxation of the host alone in the dipole's cell, with a search for lower electronic states, in our DFT code (576 atoms): 339 s on 32 vCPUs (AMD EPYC).", "a search of a defect's sites and shapes, with the learned potential PET-OMat, 2 runs (576 atoms): 174 to 287 s each on 16 vCPUs (AMD EPYC).", "r²SCAN relaxation of the defect in the dipole's cell, with a search for lower electronic states, in our DFT code, 7 runs (577 atoms): 581 to 1,071 s each on 32 vCPUs (AMD EPYC).", "relaxations with a learned potential, and not DFT, 8 runs (577 atoms): 5 to 19 s each on one shared H100.", "HSE06 single point of the defect in the dipole's cell, with a search for lower electronic states, in our DFT code (577 atoms): 69 s on one H100.", "HSE06 single point of the host alone in the dipole's cell, with a search for lower electronic states, in our DFT code (576 atoms): 44 s on one H200.", "r²SCAN relaxation of carriers that the clean core traps, in the dipole's cell, with a search for lower electronic states, in our DFT code, 2 runs (576 atoms): 328 to 339 s each on 32 vCPUs (AMD EPYC).", "dielectric-dependent r²SCAN hybrid single point of the defect in the dipole's cell, with a search for lower electronic states, in our DFT code (577 atoms): 81 s on one H100.", "dielectric-dependent r²SCAN hybrid single point of the host alone in the dipole's cell, with a search for lower electronic states, in our DFT code (576 atoms): 54 s on one H200.", "r²SCAN relaxation of the host alone in the perfect supercell, with a search for lower electronic states, in our DFT code (576 atoms): 321 s on 32 vCPUs (AMD EPYC).", "r²SCAN relaxation of the defect in the perfect supercell, with a search for lower electronic states, in our DFT code, 4 runs (577 atoms): 494 to 1,187 s each on 32 vCPUs (AMD EPYC).", "HSE06 single point of the defect in the perfect supercell, with a search for lower electronic states, in our DFT code (577 atoms): 60 s on one H200.", "HSE06 single point of the host alone in the perfect supercell, with a search for lower electronic states, in our DFT code (576 atoms): 47 s on one H100.", "dielectric-dependent r²SCAN hybrid single point of the defect in the perfect supercell, with a search for lower electronic states, in our DFT code (577 atoms): 72 s on one H200.", "dielectric-dependent r²SCAN hybrid single point of the host alone in the perfect supercell, with a search for lower electronic states, in our DFT code (576 atoms): 56 s on one H200."]}